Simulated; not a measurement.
{"film": "amorphous In–Ga oxide (In:Ga = 1:2)", "defect": "one added H", "method": "Plane-wave PAW DFT in VASP 6.6.1, with the potentials In_d, Ga_d_GW, Zn, O and H, at 450 eV, in a periodic amorphous cell of about 72 metal atoms, made self-consistent at the one k-point (¼, ¼, ¼). Each run begins with a rough one in PBEsol, which in a charged cell gives a BRMIX warning, as it starts from neutral atoms. Every run is a single point at a structure that r²SCAN relaxed in our DFT code, in a cell that a learned potential had quenched. A defect's structure is a minimum from a search about one site. It needn't be the lowest there, nor its charge the stable one. The cell has one defect for about 100 O, and a uniform background cancels any charge. Its O are matched to the perfect film's by the least movement, which also names any vacant site, and a distance from the defect is from the nearest of that site and its H. r²SCAN and LAK are meta-GGAs, and HSE06 is a screened hybrid. A shift is a core electron's binding energy, as XPS sees it, less its element's mean in the perfect cell. An initial-state shift has no hole, and is that of the depth of r²SCAN's 1s level, for the metals too. A shift with the hole comes from the cost in total energy of taking an electron from one atom's O 1s, In 3d, Ga 2p or Zn 2p shell and out of the cell, while the valence electrons relax, without spin, and the atoms and the other core electrons are held. That cost less the 1s level's depth is set against its mean over eight O, or two atoms of that metal, drawn at random from the perfect cell, and the difference is added to the initial-state shift. A defect's cell is aligned with the perfect one on the levels of the half of the atoms that lie furthest from the defect. The atoms described are any hydroxyl's O, the nearest metal to any H on metal and, where electrons are trapped, the nearby metal or pair of metals whose spheres gain most s electrons in r²SCAN. Beside an H, those must also match the metals that hold the electrons in our DFT code. If that leaves no O or no metal, the most changed one is added, which is that within 4 Å whose 1s level the defect moves most, up or down. In, Ga and Zn count as bonded to O within 2.65, 2.35 and 2.5 Å, and to H within 2.45, 2.2 and 2.25, and H to O within 1.3.", "film's_making": "The film is modelled by 8 cubic, periodic and stoichiometric cells of 180 atoms, with no surface and no hydrogen of their own. A learned potential cooled each from a melt, at 10 K/ps from 1,900 to 700 K, at no pressure. r²SCAN relaxed the cells to zero pressure, though a cube keeps a shear stress of about 1 GPa, and aged them: it put a vacancy (neutral, and +2) or a proton at each O, or a hydride beside each metal atom, relaxed, undid that and relaxed again, and kept any form that was over 0.04 eV lower with no O–O or metal–metal bond. A wider search can still find lower ones. A sputtered or ALD film isn't made so, and its structure may differ.", "known_errors": "An initial-state shift can have the wrong sign beside a defect: in our first 450 or so defects, r²SCAN's hole added 0.4 to 1.0 eV at a hydroxyl, and took 0.3 to 1.0 eV from a metal with trapped electrons, 0.2 ± 0.1 from a hydride's metal and 0.1 ± 0.2 from an O beside a vacancy. Beside a charged defect that was alone, with no free carriers, the shifts would be roughly 0.2 eV higher for each positive charge and lower for each negative one, which can be 100% of them, and that isn't added. The few drawn atoms leave the zero of the shifts with a hole unsure by about 0.04 eV, or 8% of a shift of 0.5 eV. In five defects' cells, a cutoff of 600 eV or four k-points moved r²SCAN's shifts by at most 0.01 eV, or 2% of their mean size. Between gases, such shifts were within about 5% of those of PySCF with all electrons, though each metal had only two or three gases. No larger cell was tried, and no second code has repeated a film.", "lab_check": "Against hydroxyls' measured O 1s shifts in eight crystalline hydroxides and oxyhydroxides, r²SCAN's were 14% (0.16 eV) off on average, mostly too small, which passes our bar of 25%. LAK's and HSE06's were 12% off. In amorphous InGaZnO₄, ZnGa₂O₄ and ZnAl₂O₄, seven separations of O 1s from a metal's line, less the same in that metal's own oxide, were 92% (0.23 eV) off in r²SCAN, which misses that bar, though the sources themselves scatter by 0.1 to 0.3 eV. The shifts of metal–metal bonds in GaSe and InSe had the right sign and were 33% too small, but are too few for a test. No shift at a vacancy or a hydride was checked.", "series": "XPS shifts: added H atoms in amorphous In–Ga oxide (In:Ga = 1:2)", "cell": {"name": "cell 3, site 99", "atoms_with_no_defect": "In24 Ga48 O108", "side_Å": 12.97, "film's_density_g/cm³": 5.82}, "charge": "+1", "hydrogen_is": "a hydroxyl", "atoms_within_4_Å_of_the_defect_or_described_below,_by_their_numbers_in_this_cell,_xyz_in_Å": "H 180: 0.00 0.00 0.00; O 75: 0.04 0.96 -0.14; O 133: -0.52 -1.83 -1.41; Ga 61: 1.27 1.50 -1.57; O 142: 0.60 -1.82 1.77; O 176: -0.90 0.48 2.44; Ga 32: 0.90 -0.16 2.53; Ga 62: -1.01 -0.39 -2.47; In 3: -1.47 1.96 1.16; O 139: 0.61 0.40 -2.92; O 156: 2.77 1.06 -0.56; O 99: -2.13 1.04 -2.02; O 79: 2.47 -1.92 -0.49; Ga 27: 1.17 -2.59 -1.74; O 174: -3.36 0.76 0.52; O 96: 1.63 1.62 2.71; O 153: 0.35 3.14 -1.80; O 151: -2.62 -2.06 1.52; Ga 70: 2.45 -2.37 1.40; O 170: 2.79 -0.80 2.29; Ga 30: -1.52 2.84 -1.86; In 19: -2.33 -2.92 -0.37; Ga 36: 3.67 -0.51 -0.82; Ga 55: -0.80 -2.92 2.33; O 169: -1.95 3.42 -0.22", "atoms": [{"line": "O 1s of atom 75", "is": "a hydroxyl's O", "neighbours_(and_how_many_O_each_metal_has)": "Ga at 1.96 Å (5 O), In at 2.23 Å (6 O); H at 0.971 Å", "from_the_defect_Å": 0.97, "in_the_perfect_film": "Ga at 1.89 Å (5 O), Ga at 1.91 Å (5 O), In at 2.20 Å (6 O)", "moved_from_there_Å": 0.43, "initial-state_shift_in_r²SCAN_eV": 0.53, "of_which_the_change_from_the_perfect_film_eV": 0.92, "shift_with_the_hole_eV": {"r²SCAN": 1.25, "LAK": 1.41, "HSE06": 1.25}}, {"line": "In 3d of atom 3", "is": "the most changed metal within 4 Å", "neighbours": "O at 2.04, 2.07, 2.13, 2.23, 2.33 and 2.59 Å; nearest metal Ga at 3.15 Å", "from_the_defect_Å": 2.71, "in_the_perfect_film": "O at 2.05, 2.07, 2.14, 2.20, 2.32 and 2.62 Å; nearest metal Ga at 3.02 Å", "moved_from_there_Å": 0.04, "initial-state_shift_in_r²SCAN_eV": -0.03, "of_which_the_change_from_the_perfect_film_eV": 0.19, "shift_with_the_hole_eV": {"r²SCAN": 0.01, "LAK": 0.0, "HSE06": 0.01}}], "other_atoms_within_4_Å": {"columns": "the atom (and its neighbours), its distance from the defect in Å, its initial-state shift in r²SCAN, and the change in that from the perfect film, in eV", "rows": ["O 133 (InGa2) 2.37 0.20 0.15", "Ga 61 (5 O) 2.51 -0.12 0.14", "O 142 (Ga3) 2.61 -0.36 0.10", "O 176 (In2Ga) 2.64 -0.40 0.31", "Ga 32 (5 O) 2.69 -0.05 0.18", "Ga 62 (4 O) 2.70 0.11 0.05", "O 139 (Ga3) 3.01 0.28 0.10", "O 156 (InGa2) 3.02 0.05 0.20", "O 99 (Ga3) 3.12 0.52 -0.07", "O 79 (Ga3) 3.16 0.63 0.10", "Ga 27 (4 O) 3.33 0.40 0.08", "O 174 (InGa2) 3.48 0.20 0.00", "O 96 (Ga3) 3.56 0.25 0.02", "O 153 (InGa2) 3.63 0.40 0.15", "O 151 (In2Ga2) 3.66 -0.40 0.03", "Ga 70 (5 O) 3.69 0.09 0.13", "O 170 (Ga3) 3.70 0.00 0.28", "Ga 30 (4 O) 3.72 0.03 0.04", "In 19 (6 O) 3.75 -0.01 0.08", "Ga 36 (4 O) 3.80 0.21 0.06", "Ga 55 (5 O) 3.82 -0.38 0.06", "O 169 (In2Ga) 3.95 -0.54 0.04"]}, "initial-state_shifts_in_r²SCAN_of_the_cell's_107_O_other_than_a_hydroxyl's": {"mean_change_from_the_perfect_film_of_the_13_within_4_Å_eV": 0.11, "greatest_eV": {"here": 1.11, "at_the_same_sites_in_the_perfect_film": 1.06}, "number_over_+0.8_eV": {"here": 1, "at_the_same_sites_in_the_perfect_film": 1}}, "rough_addition_to_the_shifts_beside_the_defect_if_it_were_alone,_with_no_background_or_free_carriers,_as_a_point_charge_in_the_film's_calculated_static_permittivity_eV": 0.2, "mean_seconds_for_one_hole_on_16_vCPUs,_with_the_last_two_starting_from_r²SCAN's_orbitals": {"the start in PBEsol": 214, "r²SCAN": 350, "LAK": 476, "HSE06": 2417}, "run_times": ["r²SCAN ground state, with core levels and field gradients, in VASP, 2 runs (180 to 181 atoms): 544 to 1,068 s each on 16 vCPUs (AMD EPYC, Intel Xeon).", "single points with a core hole in r²SCAN, then LAK, then HSE06, in VASP, 2 runs (181 atoms): 2,645 to 4,273 s each on 16 vCPUs (AMD EPYC, Intel Xeon).", "LAK ground state, with core levels and field gradients, in VASP (181 atoms): 731 s on 16 vCPUs (Intel Xeon).", "HSE06 ground state, with core levels and field gradients, in VASP (181 atoms): 4,027 s on 16 vCPUs (AMD EPYC)."]}